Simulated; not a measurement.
{"formula": "Bi2NiHfO6", "space_group": "P2_1/c", "property": "altermagnetism and spin splitting", "method": {"name": "r²SCAN+U (U = 2.4 eV on Ni)", "program": "dft", "known_error": "Its classing of a given order agreed with a second analysis for all 137 antiferromagnets in our tests, so it is as sure as the calculated order and structure."}, "notes": ["The values leave out spin–orbit coupling.", "The remaining notes are on the crystal's structure and ground state.", "In our tests on oxides of divalent Mn or Ni, the gap in r²SCAN with a U was mostly too narrow, by up to 1.8 eV.", "With spin–orbit coupling a gap in r²SCAN+U is usually too narrow, so it needn't be nearer the real one than the gap without.", "r²SCAN+U can choose the wrong magnetic order, or give one to a crystal that really has none."], "caution": "The crystal's structure or ground state is in some doubt; see the notes after the results.", "structure": {"cell": {"a": 5.515, "b": 5.839, "c": 9.637, "beta": 124.35}, "sites": [["Bi", "4e", 0.2409, 0.0439, 0.7513], ["Ni", "2a", 0, 0, 0], ["Hf", "2d", 0.5, 0, 0.5], ["O", "4e", 0.1344, 0.1881, 0.4481], ["O", "4e", 0.2666, 0.6948, 0.4471], ["O", "4e", 0.3629, 0.0338, 0.2497]], "relaxed_in": "r²SCAN+U (U = 2.4 eV on Ni)", "starting_structure": "a calculated one from the Alexandria database"}, "values": {"is_altermagnet": false, "largest_spin_moment_within_a_sphere_μB": 1.72, "best_other_order_less_best_altermagnet_meV_per_magnetic_atom": -2.6}, "ground_state": {"method": "r²SCAN+U", "program": "dft", "energy_above_hull_meV_per_atom": 67, "magnetic_order": "antiferromagnetic"}, "notes_on_the_results": {"notes": ["In the calculated order, spins are opposed in all of the Ni–Ni pairs at 5.51 Å and in all at 5.63 Å. The real crystal's pattern can be another.", "It isn't an altermagnet, since a translation takes one spin's atoms to the other's, which makes the two spins' bands the same at every k-point. Of the orders that were searched, the best altermagnet lies 2.6 meV per Ni higher. That compares the best order of each sort on the structure and k-points of the search's rougher runs, and so leaves out what each gains by relaxing.", "The remaining notes are on the crystal's structure and ground state.", "The ground state's band edges weren't searched for again with spin–orbit coupling, so its gap with that may be too wide."]}}